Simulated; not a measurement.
{"formula": "C4H12N2O8SeU", "space_group": "C2/m", "property": "electric field gradients and quadrupole couplings", "method": {"name": "r²SCAN+rVV10", "program": "dft", "known_error": "In our tests on 74 crystals, 83 quadrupole couplings of various elements lay typically 10% from the measured ones, and within 25% four times in five, though small ones can be far off."}, "notes": ["The gradients are for atoms at rest. Vzz is the tensor's principal value of largest size. A coupling is the size of eQVzz/h, for the isotope's tabulated quadrupole moment Q (Stone, IAEA, INDC(NDS)-0833, 2021). A site's number counts its element's sites in the structure's order. The gradients are calculated with harder PAW data than usual, which can change the gradients at elements other than U by about a tenth.", "Spin–orbit coupling is left out, which can move the gradients at and beside U. In our tests it moved some heavy elements' by next to nothing, and Bi's in Bi₂Se₃ by over half.", "Our tests had no ²H, and no ¹⁴N in a molecule. Where water or a CH₃, NH₃ or NH₄ group turns, a measured coupling is an average, and can be far smaller.", "The remaining notes are on the crystal's structure and ground state.", "The gap in r²SCAN+rVV10 is typically 20 to 30% too narrow, by our tests.", "With spin–orbit coupling a gap in r²SCAN+rVV10 is usually too narrow, so it needn't be nearer the real one than the gap without."], "caution": "Some of these results are doubtful; see the notes after them.", "values": {"sites": {"N1": {"Vzz_1e21_V_per_m2": 0.49, "asymmetry": 0.28, "isotope": "14N", "quadrupole_coupling_size_MHz": 0.244, "highest_NQR_line_MHz": 0.2}, "N2": {"Vzz_1e21_V_per_m2": 0.157, "asymmetry": 0.09, "isotope": "14N", "quadrupole_coupling_size_MHz": 0.078, "highest_NQR_line_MHz": 0.06}, "H1": {"Vzz_1e21_V_per_m2": 2.59, "asymmetry": 0.1, "isotope": "2H", "quadrupole_coupling_size_MHz": 0.179, "highest_NQR_line_MHz": 0.139}, "H2": {"Vzz_1e21_V_per_m2": 2.58, "asymmetry": 0.1, "isotope": "2H", "quadrupole_coupling_size_MHz": 0.178, "highest_NQR_line_MHz": 0.138}, "H3": {"Vzz_1e21_V_per_m2": 2.61, "asymmetry": 0.1, "isotope": "2H", "quadrupole_coupling_size_MHz": 0.18, "highest_NQR_line_MHz": 0.14}, "H4": {"Vzz_1e21_V_per_m2": 2.6, "asymmetry": 0.1, "isotope": "2H", "quadrupole_coupling_size_MHz": 0.179, "highest_NQR_line_MHz": 0.139}, "H5": {"Vzz_1e21_V_per_m2": 2.58, "asymmetry": 0.1, "isotope": "2H", "quadrupole_coupling_size_MHz": 0.178, "highest_NQR_line_MHz": 0.138}, "H6": {"Vzz_1e21_V_per_m2": 2.67, "asymmetry": 0.1, "isotope": "2H", "quadrupole_coupling_size_MHz": 0.185, "highest_NQR_line_MHz": 0.143}, "H7": {"Vzz_1e21_V_per_m2": 2.57, "asymmetry": 0.1, "isotope": "2H", "quadrupole_coupling_size_MHz": 0.177, "highest_NQR_line_MHz": 0.137}, "U": {"Vzz_1e21_V_per_m2": 96.7, "asymmetry": 0.18, "Vzz_axis": "towards a neighbouring O"}, "C1": {"Vzz_1e21_V_per_m2": 4.27, "asymmetry": 0.0}, "C2": {"Vzz_1e21_V_per_m2": 4.31, "asymmetry": 0.1}, "C3": {"Vzz_1e21_V_per_m2": 4.38, "asymmetry": 0.12}, "O1": {"Vzz_1e21_V_per_m2": -20.2, "asymmetry": 0.92, "isotope": "17O", "quadrupole_coupling_size_MHz": 12.5, "highest_NQR_line_MHz": 3.34}, "O2": {"Vzz_1e21_V_per_m2": -0.84, "asymmetry": 0.31, "isotope": "17O", "quadrupole_coupling_size_MHz": 0.518, "highest_NQR_line_MHz": 0.152}, "O3": {"Vzz_1e21_V_per_m2": -0.67, "asymmetry": 0.83, "isotope": "17O", "quadrupole_coupling_size_MHz": 0.414, "highest_NQR_line_MHz": 0.113}, "O4": {"Vzz_1e21_V_per_m2": 12.8, "asymmetry": 0.09, "isotope": "17O", "quadrupole_coupling_size_MHz": 7.94, "highest_NQR_line_MHz": 2.38}, "O5": {"Vzz_1e21_V_per_m2": 20.8, "asymmetry": 0.56, "isotope": "17O", "quadrupole_coupling_size_MHz": 12.9, "highest_NQR_line_MHz": 3.66}, "O6": {"Vzz_1e21_V_per_m2": 13.8, "asymmetry": 0.17, "isotope": "17O", "quadrupole_coupling_size_MHz": 8.53, "highest_NQR_line_MHz": 2.54}, "Se": {"Vzz_1e21_V_per_m2": -33.4, "asymmetry": 0.01}}}, "structure": {"cell": {"a": 21.417, "b": 7.088, "c": 7.839, "beta": 95.9}, "sites": [["N", "4i", 0.0158, 0, 0.1994], ["N", "4i", 0.3839, 0, 0.1835], ["H", "4i", 0.3987, 0, 0.9206], ["H", "4i", 0.392, 0, 0.4549], ["H", "8j", 0.0481, 0.3735, 0.6402], ["H", "8j", 0.0449, 0.3731, 0.9406], ["H", "8j", 0.1264, 0.204, 0.82], ["H", "8j", 0.1837, 0.3293, 0.9568], ["H", "8j", 0.1871, 0.3326, 0.7294], ["U", "4i", 0.1514, 0, 0.3248], ["C", "4i", 0.4265, 0, 0.0448], ["C", "4i", 0.4229, 0, 0.3531], ["C", "8j", 0.1565, 0.3277, 0.8316], ["O", "4i", 0.04, 0, 0.8508], ["O", "4i", 0.1263, 0, 0.5353], ["O", "4i", 0.1771, 0, 0.1149], ["O", "4i", 0.2533, 0, 0.4483], ["O", "8j", 0.0466, 0.1522, 0.2268], ["O", "8j", 0.167, 0.3194, 0.3348], ["Se", "4i", 0.2815, 0, 0.6597]], "relaxed_in": "r²SCAN+rVV10", "starting_structure": "a measured one from the Crystallography Open Database"}, "ground_state": {"method": "r²SCAN+rVV10", "program": "dft", "energy_above_hull_meV_per_atom": 354, "magnetic_order": "none"}, "notes_on_the_results": {"notes": ["Where the asymmetry is near 1, Vzz's sign and axis say little.", "The remaining notes are on the crystal's structure and ground state.", "Its volume ends 6% smaller and its cell's c ends 6% shorter than in the measured structure from which it began. The calculation leaves out thermal and zero-point expansion."]}, "run_times": {"this_property": ["r²SCAN+rVV10 single point with electric field gradients (56 atoms, 72 k-points, 800 eV cutoff): 2.6 min on 16 vCPUs (Intel Xeon)."]}}